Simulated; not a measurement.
{"formula": "Gd(IO3)3", "space_group": "P2_1/c", "property": "effective masses", "method": {"name": "r²SCAN without spin–orbit coupling or phonons, as the bare bands' conductivity masses, averaged over each edge's carriers at 300 K", "program": "The DFT code and BoltzTraP2 26.3.1", "known_error": "We have no test on magnets or on bands as narrow as its holes', whose masses depend strongly on the functional, and whose real carriers often hop as small polarons."}, "notes": ["A carrier's mass is the harmonic mean over directions.", "The distance to the next band is the least at one k-point, among the states within 0.1 eV of the edge.", "A density-of-states mass is that of one band with both spins which would hold as many carriers.", "Spin–orbit coupling on its heavy atoms can change the masses markedly.", "The moments are held in their order, which a real crystal may have lost at 300 K. Another order, even of nearly the same energy, can halve or double a heavy mass.", "Coordinates of k are in the reciprocal axes of the conventional cell.", "The remaining notes are on the crystal's structure and ground state.", "The gap in r²SCAN is typically 20 to 30% too narrow, by our tests.", "r²SCAN can choose the wrong magnetic order, or give one to a crystal that really has none."], "caution": "The crystal's structure or ground state is in some doubt; see the notes after the results.", "values": {"electron_mass_mₑ": 2.7, "electron_masses_by_direction_mₑ": {"at 11° from a": 1.7, "along b": 3.3, "at 11° from the normal to the ab plane": 4.3}, "electron_density_of_states_mass_mₑ": 2.9, "effective_density_of_conduction_states_at_300_K_per_cm3": 1.2e+20, "conduction_bottom_at": "zone-boundary point k = (0.5, 0, 0)", "distance_to_the_next_conduction_band_of_its_spin_eV": 0.0, "distance_to_the_conduction_bottom_of_the_other_spin_eV": 0.02, "hole_mass_mₑ": 5.1, "hole_masses_by_direction_mₑ": {"along [10−1]": 3.0, "along b": 7.6, "at 21° from the normal to the bc plane": 7.6}, "hole_density_of_states_mass_mₑ": 3.2, "effective_density_of_valence_states_at_300_K_per_cm3": 1.4e+20, "valence_top_at": "Γ", "distance_to_the_next_valence_band_of_its_spin_eV": 0.0, "distance_to_the_valence_top_of_the_other_spin_eV": 0.03}, "structure": {"cell": {"a": 8.782, "b": 6.007, "c": 16.628, "beta": 114.61}, "sites": [["Gd", "4e", 0.1444, 0.2174, 0.102], ["I", "4e", 0.0744, 0.1858, 0.3545], ["I", "4e", 0.3574, 0.6458, 0.5216], ["I", "4e", 0.4182, 0.5964, 0.8012], ["O", "4e", 0.0579, 0.0565, 0.6924], ["O", "4e", 0.0923, 0.6081, 0.6697], ["O", "4e", 0.112, 0.1144, 0.4669], ["O", "4e", 0.1307, 0.6165, 0.4896], ["O", "4e", 0.3409, 0.588, 0.8869], ["O", "4e", 0.3429, 0.1771, 0.2557], ["O", "4e", 0.3552, 0.0733, 0.9435], ["O", "4e", 0.3653, 0.0087, 0.6352], ["O", "4e", 0.3973, 0.027, 0.1186]], "relaxed_in": "r²SCAN", "starting_structure": "a calculated one from the Materials Project"}, "ground_state": {"method": "r²SCAN", "program": "dft", "energy_above_hull_meV_per_atom": 0, "magnetic_order": "ferromagnetic", "kind_of_order_is_decided_in_this_method": false}, "notes_on_the_results": {"notes": ["The remaining notes are on the crystal's structure and ground state.", "The magnetic order is undecided, since the lowest states are too close to rank with confidence."]}, "run_times": {"this_property": ["r²SCAN single point with band energies, 10 runs (52 atoms, 48 k-points, spin-polarised): from 61 s (bands at 28 k-points) to 8.4 min (bands at 160 k-points) on 16 vCPUs, summing to 50 min.", "BoltzTraP2, band interpolation and Boltzmann transport (52 atoms, 37 bands, 463 irreducible k-points): 33 s on 4 vCPUs (AMD EPYC).", "Together these used 13 vCPU-hours."]}}